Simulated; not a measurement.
{"formula": "Cs2VF6", "space_group": "Immm", "property": "infrared spectrum", "method": {"name": "r²SCAN+U (U = 1 eV on V), from the harmonic vibrations at Γ and the Born charges, with those charges from Berry phases, and with the electronic permittivity in HSE06", "program": "dft", "known_error": "In our tests of r²SCAN on 200 measured infrared and Raman lines of 41 crystals, half of the frequencies were within 1.6% and nine in ten within 7%, soft ones worst, but no intensity was compared with a measurement; none of those tests was on a magnet."}, "notes": ["In our tests HSE06's electronic permittivity was 5% below the measured one in MnO, and 7 to 25% below PBEsol+U's in four oxides.", "By symmetry, the optical modes are 4Ag + 2B1g + 3B2g + 3B3g, seen in Raman spectra alone; 3B1u + 4B2u + 4B3u, seen in infrared spectra alone; and Au, seen in neither.", "Only a few kinds of bond are examined in naming a mode's motion, so it may also stretch others.", "The lines are at their harmonic, transverse frequencies. Stability away from Γ wasn't calculated. Intensities are areas, averaged over directions and for a mole of the formula as it's written. A relative one has the largest as 100, and is null where symmetry forbids the line. Brackets give the direction of the field that is absorbed. Only the main shares of the kinetic energy are given.", "The remaining notes are on the crystal's structure and ground state.", "In our tests on five chlorides and bromides, the gap in r²SCAN with a U was up to 1.5 eV too narrow. We have tested no fluoride, whose gap may be several eV too narrow.", "r²SCAN+U can choose the wrong magnetic order, or give one to a crystal that really has none.", "A U can give moments to a compound with one d electron that really has none, as it does the metal SrVO₃, and VO₂, whose ions really pair.", "With a U, an order of the d orbitals can distort a crystal far more than it really does."], "caution": "Some of these results are doubtful; see the notes after them.", "structure": {"cell": {"a": 6.29, "b": 6.319, "c": 9.144}, "sites": [["Cs", "4i", 0, 0, 0.2495], ["V", "2b", 0, 0.5, 0.5], ["F", "4j", 0.5, 0, 0.2045], ["F", "8n", 0.2962, 0.2089, 0]], "relaxed_in": "r²SCAN+U (U = 1 eV on V)", "starting_structure": "a calculated one from the Materials Cloud three-dimensional crystals database, as copied in the data set Massive Atomic Diversity"}, "values": {"infrared_active_lines": 11, "strongest_line_cm-1": 598, "its_intensity_km_per_mol": 568, "total_intensity_km_per_mol": 2094, "highest_polar_longitudinal_frequency_cm-1": 660, "lines": [{"frequency_cm-1": 62, "symmetry": "Ag", "relative_intensity": null, "raman_active": true, "kinetic_energy": "Cs 100%"}, {"frequency_cm-1": 63, "symmetry": "B2g", "relative_intensity": null, "raman_active": true, "kinetic_energy": "Cs 97%"}, {"frequency_cm-1": 64, "symmetry": "B3g", "relative_intensity": null, "raman_active": true, "kinetic_energy": "Cs 100%"}, {"frequency_cm-1": 71, "symmetry": "B1g", "relative_intensity": null, "raman_active": true, "kinetic_energy": "F 100%", "motion": "turns VF₆ groups"}, {"frequency_cm-1": 74, "symmetry": "B3g", "relative_intensity": null, "raman_active": true, "kinetic_energy": "F 100%", "motion": "turns VF₆ groups"}, {"frequency_cm-1": 80, "symmetry": "B2g", "relative_intensity": null, "raman_active": true, "kinetic_energy": "F 97%", "motion": "turns VF₆ groups"}, {"frequency_cm-1": 85, "symmetry": "B2u (∥ b)", "relative_intensity": 13, "raman_active": false, "kinetic_energy": "F 44%, Cs 38%, V 18%", "motion": "shifts VF₆ groups"}, {"frequency_cm-1": 86, "symmetry": "B3u (∥ a)", "relative_intensity": 13, "raman_active": false, "kinetic_energy": "F 44%, Cs 38%, V 18%", "motion": "shifts VF₆ groups"}, {"frequency_cm-1": 86, "symmetry": "B1u (∥ c)", "relative_intensity": 12, "raman_active": false, "kinetic_energy": "F 44%, Cs 38%, V 18%", "motion": "shifts VF₆ groups"}, {"frequency_cm-1": 165, "symmetry": "B2u (∥ b)", "relative_intensity": 0, "raman_active": false, "kinetic_energy": "F 100%", "motion": "bends VF₆ groups"}, {"frequency_cm-1": 176, "symmetry": "B3u (∥ a)", "relative_intensity": 2, "raman_active": false, "kinetic_energy": "F 97%", "motion": "bends VF₆ groups"}, {"frequency_cm-1": 187, "symmetry": "Au", "relative_intensity": null, "raman_active": false, "kinetic_energy": "F 100%", "motion": "bends VF₆ groups"}, {"frequency_cm-1": 242, "symmetry": "B2g", "relative_intensity": null, "raman_active": true, "kinetic_energy": "F 100%", "motion": "bends VF₆ groups"}, {"frequency_cm-1": 273, "symmetry": "B3g", "relative_intensity": null, "raman_active": true, "kinetic_energy": "F 100%", "motion": "bends VF₆ groups"}, {"frequency_cm-1": 291, "symmetry": "B2u (∥ b)", "relative_intensity": 13, "raman_active": false, "kinetic_energy": "F 75%, V 25%", "motion": "bends VF₆ groups"}, {"frequency_cm-1": 292, "symmetry": "B1g", "relative_intensity": null, "raman_active": true, "kinetic_energy": "F 100%", "motion": "stretches V–F antisymmetrically"}, {"frequency_cm-1": 295, "symmetry": "B3u (∥ a)", "relative_intensity": 13, "raman_active": false, "kinetic_energy": "F 77%, V 23%", "motion": "bends VF₆ groups"}, {"frequency_cm-1": 296, "symmetry": "Ag", "relative_intensity": null, "raman_active": true, "kinetic_energy": "F 100%", "motion": "bends VF₆ groups"}, {"frequency_cm-1": 304, "symmetry": "B1u (∥ c)", "relative_intensity": 9, "raman_active": false, "kinetic_energy": "F 78%, V 22%", "motion": "bends VF₆ groups"}, {"frequency_cm-1": 475, "symmetry": "Ag", "relative_intensity": null, "raman_active": true, "kinetic_energy": "F 100%", "motion": "stretches V–F antisymmetrically"}, {"frequency_cm-1": 570, "symmetry": "B1u (∥ c)", "relative_intensity": 95, "raman_active": false, "kinetic_energy": "F 52%, V 48%", "motion": "stretches V–F antisymmetrically"}, {"frequency_cm-1": 582, "symmetry": "B3u (∥ a)", "relative_intensity": 98, "raman_active": false, "kinetic_energy": "F 56%, V 44%", "motion": "stretches V–F antisymmetrically"}, {"frequency_cm-1": 595, "symmetry": "Ag", "relative_intensity": null, "raman_active": true, "kinetic_energy": "F 100%", "motion": "stretches V–F symmetrically"}, {"frequency_cm-1": 598, "symmetry": "B2u (∥ b)", "relative_intensity": 100, "raman_active": false, "kinetic_energy": "F 55%, V 45%", "motion": "stretches V–F antisymmetrically"}]}, "ground_state": {"method": "r²SCAN+U", "program": "dft", "energy_above_hull_meV_per_atom": 0, "magnetic_order": "ferromagnetic", "kind_of_order_is_decided_in_this_method": false}, "notes_on_the_results": {"notes": ["The second strongest line, at 582 cm⁻¹, is 98% as strong as the strongest, so a small error could make them change places.", "The Born charges, as means over directions and each element's atoms, are 1.31 for Cs, 3.77 for V and −1.07 for F. A line's dipole needn't follow from the mean Born charges, since their principal values run from −1.65 to −0.76 for F.", "The remaining notes are on the crystal's structure and ground state.", "The crystal's structure is within 0.1 Å of space group I4/mmm.", "The crystal's relaxation began in space group Fm-3m with 9 atoms in the primitive cell, and didn't keep that symmetry.", "The magnetic order is undecided, since the lowest states are too close to rank with confidence.", "The gap depends on the order: in r²SCAN+U and on the same k-points, another state, with opposed spins and no net moment, has a gap that is 0.08 eV wider."]}, "run_times": {"this_property": ["r²SCAN+U finite-difference Γ-point phonons with their ground state (9 atoms, 5×5×5 k-mesh, spin-polarised): 1.8 min on 16 vCPUs (AMD EPYC).", "r²SCAN+U single point with Berry-phase polarisation, 6 runs (9 atoms, 6×6×6 k-mesh, spin-polarised): 23 to 29 s each on 4 vCPUs (AMD EPYC), summing to 2.5 min.", "r²SCAN+U single point with Berry-phase polarisation, 7 runs (9 atoms, 6×6×6 k-mesh, spin-polarised): 14 to 30 s each on 16 vCPUs (AMD EPYC), summing to 2.5 min.", "HSE06 single point (9 atoms, 48 k-points, spin-polarised): 75 s on 16 vCPUs (AMD EPYC).", "HSE06 DFPT permittivity and Born charges with their ground state (9 atoms, 48 k-points, further k-points of its own for the field's response, spin-polarised): 1.8 min on 32 vCPUs (AMD EPYC).", "Together these used 2.6 vCPU-hours."]}}